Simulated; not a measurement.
{"step": "Ga–H → bare Ga + H in a nearby bond, in a cell of charge +1", "site": "a dangling bond on Ga, backed by two As and one O", "place": "0.5 Å into the In₀.₅Ga₀.₅As from interface 1, the upper cation-terminated (001) face of In₀.₅Ga₀.₅As under Al₂O₃", "stack": "Al₂O₃ on cation-terminated In₀.₅Ga₀.₅As(001)", "series": ["H that leaves one passivated site, to end in a nearby bond (at H114, a dangling bond on Ga, backed by two As and one O) in a stack of Al₂O₃ on cation-terminated In₀.₅Ga₀.₅As(001), by the charge", "the step X–H → bare X + H in a nearby bond, in a cell of charge +1 (X is the site's own atom), at the dangling bonds in a stack of Al₂O₃ on cation-terminated In₀.₅Ga₀.₅As(001)"], "model": "The clean cell has 262 atoms and is 11.8 × 11.7 Å in the plane. It repeats 19 Å of In₀.₅Ga₀.₅As and 13 Å of amorphous Al₂O₃, with no vacuum. The cell is a periodic stack of 19 Å of In₀.₅Ga₀.₅As(001), at its own r²SCAN lattice in the plane, and 13 Å of amorphous Al₂O₃, of about 3.2 g/cm³. The alloy is ordered, with In and Ga in alternate planes that are normal to the interface. The channel's two faces have 19 In–O, 14 Ga–O and 2 Ga–H bonds. The film has just enough oxygen to close every shell. The learned potentials NEP89 and PET-MAD melted the film and cooled it over about 140 ps, with restraints that kept the faces' chosen bonds, the layers and a small dipole, and kept it from crystallising. It was chosen from several such quenches for a clean gap and a weak field in the channel, in r²SCAN. r²SCAN made and undid 12 defects in it, to let it settle, and relaxed its atoms and its period. A real interface has many local structures, and this is only one model. The disorder of so small a cell leaves a built-in field of about 0.5 V/nm in the film, in HSE06, which shifts its levels with depth.", "method": "Plane-wave PAW DFT in our DFT code, with waves that fade out about a cutoff of 510 eV and end at 561, the one k-point (¼, ¼, ¼) and 0.01 eV of Gaussian smearing. A model of springs sketched routes for this step, with its possible partners and the sides from which they meet. A learned potential followed those, and proposed 4 routes. The meta-GGA r²SCAN took a single point at each one's top, and relaxed the ends of each, with all atoms free in a fixed lattice. It ran a climbing-image nudged elastic band of five inner images on 3 of them, and the one with about the lowest top is given, with a preference for the named bonds and for low ends. The screened hybrid HSE06 then relaxed that route's ends and band again. The values in the double range-separated hybrid HISS are single points on HSE06's structures. A charge's periodic images are removed by this study's own solution of Komsa and Pasquarello's model for layered dielectrics. A band edge is the bulk's in the same functional, lined up by the potential in its layer. Every functional's start, top and end were solved with a search for lower electronic states. This is one step at one site of one model, and another mechanism can be lower. The energies have no vibrations, tunnelling or temperature.", "known_errors": "Against 10 measured activation energies of H₂'s reaction with dangling bonds and of the H's loss, with zero-point terms, HSE06 was 0.35 eV off on average (16% of their size). That missed our marks, but beat predicting no change between like cases. The others' mean misses were: HISS 0.36 eV (17%), r²SCAN 0.39 eV (18%). At the Si and Ge of a channel, its barriers counted from H₂ in the gas were on average 0.33 eV too low (21%), and its energies to free an H atom 0.48 eV too high (18%). Some of the measured barriers count from H₂ dissolved in the oxide, which could move that first error by 0.1 eV (6%) either way. Those are all in Si, SiGe, SiC or SiO₂, and no other material's, passivant's or step's energy was checked. This stack's HSE06 barrier for holes from In₀.₅Ga₀.₅As into amorphous Al₂O₃, as a mean over its interfaces, is 0.50 eV (19%) under one laboratory's measurement. This stack's HSE06 barrier for electrons from the valence edge of In₀.₅Ga₀.₅As into amorphous Al₂O₃, as a mean over its interfaces, is 0.08 eV (2%) under the median of 2 laboratories' measurements. In 162 cases drawn at random, a wider search from another seed found a top over 0.1 eV lower in r²SCAN for 11, by up to 1.05 eV (65% of its barrier). In 124 cases, VASP's r²SCAN barrier on the same structures differed by 0.01 eV on average (0.9%).", "notes": ["In HSE06 and r²SCAN H263 ends on As94 alone, and not midway in a bond.", "In HSE06 and r²SCAN the top still has the end's bonds unstretched. They change between other images, where a top of their own wasn't climbed, and could be higher.", "In HSE06, HISS and r²SCAN the start has a hole in the stack's own bands, or on atoms further from the site. Its energy then may depend on this thin cell, so no barrier or reaction energy uses it."], "conventions": "The reaction energy is the end's less the start's. Each is this route's own local minimum, with the reactants or the products side by side, and their lowest form can lie well under it. Atoms keep their numbers in the clean stack, but for added ones and the site's own H, which follow those, and z runs across the layers. Each near atom is given in one periodic image, so a bond may cross the cell's edge. An IAO charge is an atom's charge in our DFT code's intrinsic atomic orbitals. This thin cell's gap is wider than the bulk's, so it can hold a carrier on atoms that it would leave in a thick layer.", "bonds_in_HSE06": {"broken": ["As94–In97", "In99–O184", "Ga102–H263", "O112–Al143"], "formed": ["As94–H263", "In97–O112", "Al143–O184"]}, "reverse_barrier_eV": {"HSE06": 0.97, "HISS": 1.06, "r²SCAN": 0.95}, "eV over the neutral passivated site alone and a hole at the valence edge of In₀.₅Ga₀.₅As": {"top": {"HSE06": 1.52, "HISS": 1.56, "r²SCAN": 1.68}, "end": {"HSE06": 0.55, "HISS": 0.5, "r²SCAN": 0.73}}, "paths": {"HSE06": {"distance_along_it_angstrom": [0.0, 1.33, 2.5, 3.51, 4.26, 5.53, 6.88], "uncorrected_energy_eV": [0.0, 0.92, 0.84, 0.83, 0.81, 1.13, 0.17], "lengths_angstrom": {"As94–In97": [2.67, 2.7, 2.7, 2.85, 3.2, 3.54, 4.09], "As94–H263": [3.38, 2.39, 1.55, 1.55, 1.56, 1.53, 1.51], "In97–O112": [3.46, 3.29, 3.21, 2.89, 2.34, 2.26, 2.21], "In97–H263": [4.28, 3.4, 3.35, 3.66, 3.94, 3.15, 2.73], "In99–O184": [2.33, 2.37, 2.37, 2.88, 3.0, 2.98, 3.0], "Ga102–H263": [1.55, 1.56, 1.95, 1.97, 1.9, 2.12, 3.2], "O112–Al143": [1.86, 1.88, 1.87, 2.28, 2.67, 2.7, 2.74], "Al143–O184": [2.62, 2.54, 2.54, 1.93, 1.82, 1.81, 1.8]}}, "r²SCAN": {"distance_along_it_angstrom": [0.0, 1.18, 2.33, 3.06, 3.95, 5.22, 6.58], "uncorrected_energy_eV": [0.0, 0.91, 1.02, 0.98, 0.93, 1.28, 0.33], "lengths_angstrom": {"As94–In97": [2.69, 2.74, 2.72, 2.84, 3.19, 3.53, 4.08], "As94–H263": [3.38, 2.53, 1.59, 1.56, 1.57, 1.53, 1.51], "In97–O112": [3.41, 3.23, 3.1, 2.86, 2.34, 2.26, 2.22], "In97–H263": [4.28, 3.49, 3.31, 3.61, 3.94, 3.16, 2.72], "In99–O184": [2.33, 2.4, 2.39, 2.69, 2.98, 2.96, 2.98], "Ga102–H263": [1.55, 1.54, 1.86, 1.91, 1.87, 2.09, 3.19], "O112–Al143": [1.86, 1.89, 1.88, 2.06, 2.6, 2.65, 2.69], "Al143–O184": [2.62, 2.49, 2.51, 2.07, 1.83, 1.82, 1.81]}}}, "hydrogen's_vibrations_in_r²SCAN": {"moving_atoms_with_all_others_held": ["H263"], "harmonic_modes_per_cm": {"start": [529, 612, 1945], "top": ["295i", 484, 1996], "end": [519, 545, 2149]}, "zero_point_energy_to_add_eV": {"barrier": {"H": -0.038, "D": -0.027}, "reverse_barrier": {"H": -0.045, "D": -0.032}, "reaction_energy": {"H": 0.008, "D": 0.006}}}, "rates": {"about": "Estimates as (kT/h) exp(−barrier/kT), with any zero-point term above, and with no entropy or tunnelling. They are for atoms that already lie as at that end, so the supply of a reactant isn't in them. A barrier under 0.15 eV has none, nor has a path with no top between its ends, or an end that is held or that lies over a dip. The isotope ratio is from the harmonic partition functions of the modes above. An error of 0.1 eV is a factor of 18 at 125 °C, and of 6 at 400 °C.", "reverse at 125 °C": {"log10_per_second": {"HSE06": 1.2, "HISS": 0.1, "r²SCAN": 1.5}, "spread_in_decades": 1.4, "rate_over_that_with_D_for_every_moving_H": 1.7}, "reverse at 400 °C": {"log10_per_second": {"HSE06": 6.2, "HISS": 5.5, "r²SCAN": 6.4}, "spread_in_decades": 0.9, "rate_over_that_with_D_for_every_moving_H": 1.5}}, "electrons_in_HSE06": {"gap of In₀.₅Ga₀.₅As, eV": 0.52, "start": {"iao_charges": {"H263": -0.12, "Ga102": 0.44, "As94": -0.21, "In97": 0.82}, "hirshfeld_spins": {"As44": 0.03, "As46": 0.03, "As42": 0.03, "As43": 0.03}}, "top": {"iao_charges": {"H263": 0.04, "Ga102": 0.45, "As94": -0.15, "In97": 1.01}, "hirshfeld_spins": {"Ga102": 0.37, "As93": 0.15, "As94": 0.14}, "localised orbitals over the valence edge of In₀.₅Ga₀.₅As": [{"eV": -0.24, "spin": "up", "filling": 1.0, "largest_shares": {"Ga102": 0.28, "As94": 0.14, "As93": 0.14, "O108": 0.04}}, {"eV": 0.84, "spin": "down", "filling": 0.0, "largest_shares": {"Ga102": 0.26, "As93": 0.13, "As94": 0.11, "O108": 0.05}}]}, "end": {"iao_charges": {"H263": -0.01, "Ga102": 0.38, "As94": -0.01, "In97": 1.03}, "hirshfeld_spins": {"Ga102": 0.44, "As93": 0.1, "As94": 0.09}, "localised orbitals over the valence edge of In₀.₅Ga₀.₅As": [{"eV": -0.08, "spin": "up", "filling": 1.0, "largest_shares": {"Ga102": 0.35, "As93": 0.12, "As94": 0.09}}, {"eV": 1.06, "spin": "down", "filling": 0.0, "largest_shares": {"Ga102": 0.25, "As93": 0.07, "As94": 0.06, "O108": 0.04}}]}}, "ends_in_HSE06": {"start": [{"atom": "H263", "bonds_angstrom": {"Ga102": 1.554}}, {"atom": "Ga102", "bonds_angstrom": {"H263": 1.554, "O108": 1.905, "As94": 2.464, "As93": 2.594}, "bond_angles_degrees": [102.5, 105.4, 105.9, 111.1, 112.8, 119.2]}, {"atom": "As94", "bonds_angstrom": {"Ga102": 2.464, "Ga86": 2.475, "In81": 2.644, "In97": 2.674}, "bond_angles_degrees": [97.7, 106.3, 108.5, 108.6, 112.1, 123.2]}, {"atom": "In97", "bonds_angstrom": {"O109": 2.06, "O107": 2.1, "As91": 2.649, "As94": 2.674}, "bond_angles_degrees": [95.7, 99.5, 104.1, 112.0, 114.8, 128.9]}], "end": [{"atom": "H263", "bonds_angstrom": {"As94": 1.51}}, {"atom": "Ga102", "bonds_angstrom": {"O108": 1.905, "As94": 2.526, "As93": 2.616}, "bond_angles_degrees": [98.3, 105.7, 121.4]}, {"atom": "As94", "bonds_angstrom": {"H263": 1.51, "Ga86": 2.477, "Ga102": 2.526, "In81": 2.647}, "bond_angles_degrees": [101.5, 102.0, 108.1, 111.2, 113.8, 118.2]}, {"atom": "In97", "bonds_angstrom": {"O109": 2.045, "O107": 2.11, "O112": 2.214, "As91": 2.614}, "bond_angles_degrees": [80.3, 97.1, 108.9, 114.1, 122.6, 136.1]}]}, "near_atoms_in_HSE06_angstrom": {"start": {"H263": [-0.73, 2.33, 1.24], "As94": [0.0, 0.2, -1.29], "Ga102": [-1.5, 1.43, 0.24], "O108": [-2.52, 0.1, 1.15], "O109": [1.29, -1.37, 2.16], "In97": [1.9, -0.89, 0.24], "O107": [3.1, 0.73, 0.81], "O231": [1.12, 1.11, 3.04], "Al246": [-0.16, -2.5, 2.35], "Ga86": [-1.38, -1.1, -2.88], "In81": [1.56, 1.83, -2.67], "Al241": [-2.33, 0.08, 2.98], "Al145": [2.65, 1.56, 2.3], "Al188": [1.08, -0.55, 3.85], "As91": [3.08, -2.43, -1.56], "O182": [-1.77, 1.7, 3.72], "O111": [2.22, 3.23, 1.99], "As93": [-2.73, 3.16, -1.25], "In101": [-4.27, -1.0, 0.52], "O162": [1.16, -3.8, 2.07], "Al147": [-0.05, 1.89, 4.16], "Ga98": [4.56, 1.52, -0.13], "In99": [2.0, 4.8, 0.55], "O112": [4.32, -3.12, 1.31], "Al143": [2.86, -4.15, 1.82], "O155": [0.62, 3.51, 4.45], "Ga100": [4.38, -4.08, -0.36], "O113": [5.84, -0.69, 1.81], "Al180": [5.54, -2.35, 2.37], "O184": [1.45, 5.56, 2.68]}, "top, those over 0.1 Å from the start": {"H263": [0.0, 0.0, 0.0], "As94": [0.28, -0.18, -1.49], "O109": [1.39, -1.42, 2.3], "In97": [2.73, -1.39, 0.75], "O107": [3.18, 0.67, 0.85], "Ga86": [-1.51, -1.15, -2.9], "In81": [1.58, 1.75, -2.73], "O111": [2.19, 3.31, 1.91], "O162": [0.96, -3.84, 2.06], "Ga98": [4.64, 1.43, -0.12], "In99": [2.07, 4.58, 0.18], "O112": [4.32, -2.92, 1.25], "Al143": [2.45, -4.73, 2.01], "Ga100": [4.3, -4.13, -0.25], "O184": [1.53, 5.72, 2.87]}, "end, those over 0.1 Å from the start": {"H263": [0.59, -0.75, -0.67], "As94": [-0.16, 0.28, -1.48], "O109": [1.4, -1.42, 2.32], "In97": [2.78, -1.4, 0.81], "O107": [3.18, 0.68, 0.85], "Ga86": [-1.49, -1.15, -3.01], "In81": [1.61, 1.73, -2.81], "O111": [2.18, 3.31, 1.91], "O162": [0.96, -3.84, 2.07], "Ga98": [4.64, 1.43, -0.12], "In99": [2.06, 4.57, 0.17], "O112": [4.34, -2.91, 1.25], "Al143": [2.44, -4.74, 2.01], "Ga100": [4.27, -4.11, -0.26], "O184": [1.52, 5.72, 2.88]}}, "other_routes_in_r²SCAN": ["Its top lies 0.05 eV under the given one's.", "Its top lies 0.01 eV under the given one's."], "run_times": ["r²SCAN relaxation in our DFT code (262 atoms): 176 s on 16 vCPUs (AMD EPYC).", "r²SCAN single point with a search for lower states in our DFT code, 4 runs (262 atoms): 114 to 406 s each on 32 vCPUs (AMD EPYC, AMD EPYC 9755).", "sketches of the reaction's routes from a model of springs: 5 s on 2 vCPUs (AMD EPYC).", "searches for saddles and their ends with a learned potential, and not DFT (262 atoms): 31 s on one shared H100.", "r²SCAN single point in our DFT code, 4 runs (262 atoms): 214 to 371 s each on 16 vCPUs (AMD EPYC 9755, Intel Xeon 6975P-C).", "r²SCAN relaxation of a reaction's end in our DFT code, 8 runs (262 atoms): 314 to 982 s each on 16 vCPUs (AMD EPYC, AMD EPYC 9755, Intel Xeon).", "r²SCAN elastic band in our DFT code, 3 runs (262 atoms): 2,860 to 3,729 s each on 32 vCPUs (AMD EPYC, Intel Xeon).", "HSE06 relaxation in our DFT code (262 atoms): 330 s on 32 vCPUs (AMD EPYC).", "HSE06 single point with a search for lower states in our DFT code (262 atoms): 55 s on one H200.", "HSE06 relaxation of a reaction's end in our DFT code, 2 runs (262 atoms): 30 to 31 s each on one H100.", "HSE06 elastic band in our DFT code (262 atoms): 389 s on one H100.", "HSE06 single point with a search for lower states in our DFT code, 3 runs (262 atoms): 62 to 77 s each on one H100.", "HISS single point with a search for lower states in our DFT code, 4 runs (262 atoms): 71 to 91 s each on one H100.", "r²SCAN displacements of hydrogen in our DFT code, 3 runs (262 atoms): 626 to 1,336 s each on 16 vCPUs (AMD EPYC, Intel Xeon, Intel Xeon 6975P-C)."]}